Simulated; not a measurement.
{"step": "CH3* → CH2* + H*", "face": "CoSi₂(111)", "about": "Part of a network of reactions for the thermal atomic layer deposition of CoSi2 on itself. The slab was cut from the crystal at rev-vdW-DF2's lattice (a = 5.349 Å), and is 10.7 Å thick, with its lowest 50% of atoms held and Si outermost. In rev-vdW-DF2 it had the lowest surface energy of 18 endings of 9 low-index faces that aren't polar, each in its smallest cell, at chemical potentials midway between those of the film's equilibria with its two neighbouring solids. In rev-vdW-DF2's tests of this slab with Cl, CO and an adatom, a finer k-mesh than the energies' moved an energy of adsorption by up to 0.02 eV (1.6%), a wider cell (where the site was the same) by 0.01 eV (1.2%), and more held layers by 0.09 eV (7.5%), where the percentages are of those energies' mean size.", "method": "Plane-wave PAW DFT in our DFT code. rev-vdW-DF2 made the structures and vibrations, from starts that learned potentials proposed, and r²SCAN+rVV10, optB88-vdW and RPBE are single points on those structures. optB88-vdW is close kin to rev-vdW-DF2, so their agreement shows little, and RPBE has no dispersion, so it binds large fragments too weakly. A star marks what is adsorbed. Each fragment is alone in its cell on a clean face, where a film that grows is crowded and rough. Energies are electronic, with no zero-point energy unless they say so. The slab is Co36Si72, with its lowest 54 atoms held, in a cell of 1.12 nm² by 25 Å, with a dipole correction. Its k-mesh is 2×2 shifted for structures and 3×3 shifted for energies, which are extrapolated from a Gaussian smearing of 0.2 eV. Each energy had a search for lower electronic states. rev-vdW-DF2's also tested for a magnet, and the other methods have spin only where it found one. Wavenumbers are with the slab held still, so by the reduced mass the stretch of a bond to one of its atoms is too low, by up to about half where that atom is much the lighter. Reactants and products are each at their lowest found, and apart, from runs that aren't among those timed here. Atoms count as bonded within 1.22 times the sum of their covalent radii plus 0.1 Å, and hollows of different stacking aren't told apart.", "search": "The learned potential PET-MAD began 18 scans and 40 guesses with the bonds half made, and refined the lowest, which it also tried at 24 other places. Another learned potential climbed from 32 copies of the lowest tops. DFT tried 1 of the lowest paths, and a lower one may exist. Moves between sites and conformers are taken to be faster than the step. One calculator jumped between all these structures, which is the likely cause of any warning on its trajectory's energy.", "known_errors": ["Against 15 barriers of small molecules on Ru, Rh, Ir and NiAl, derived from measurements (three are those of functionals that match molecular beams, one of them RPBE), the mean absolute error was 0.41 eV (46% of the mean size) in rev-vdW-DF2, 0.50 (55%) in r²SCAN+rVV10, 0.35 (39%) in optB88-vdW and 0.16 (18%) in RPBE. On average rev-vdW-DF2 put the 7 from the gas 0.56 eV (77%) too low, the 5 splittings on the surface 0.29 eV (31%) too low and the 3 recombinations 0.28 eV (22%) too high. In rev-vdW-DF2, 29 differences between them of over 0.2 eV (0.87 on average) were 58% off, and 86% had the right sign. So rev-vdW-DF2 missed our pass mark (0.2 eV and 25%, with differences under 50% off and 85% right in sign). RPBE met it. Trends between faces are barely tested. No measured case had a halogen, a precursor or a large ligand, or was on Mo or a silicide.", "A random 162 steps were searched again on PET-MAD alone, about three times as hard and from another seed. In rev-vdW-DF2 its top was over 0.1 eV lower (about 14% of a typical barrier) in 24, and that much higher in 11. Only 10 of the lower ones were converged saddles that lead to the products, and those were at most 0.5 eV lower.", "As a test of the program alone, VASP made r²SCAN+rVV10 single points on the same structures for 1099 steps of smaller fragments without spin. Its barriers differed from our DFT code's by a mean 0.004 eV (0.6% of their mean size), and by at most 0.03."], "outcome": "The top is a saddle that was converged on DFT's forces, with a negative curvature along its mode. DFT relaxations from its two sides gave the structures before and after it. Those could stop at 0.05 eV/Å, so either may be a shelf and no true minimum.", "top_above_the_reactants_eV": {"rev-vdW-DF2": 0.73, "r²SCAN+rVV10": 0.67, "optB88-vdW": 0.83, "RPBE": 0.85, "range": "0.18 eV, 23% of their mean size (0.16 eV without RPBE)"}, "reaction_energy_eV": {"rev-vdW-DF2": 0.32, "r²SCAN+rVV10": 0.25, "optB88-vdW": 0.4, "RPBE": 0.43, "range": "0.18 eV, 51% of their mean size (0.15 eV without RPBE)", "signs": "agree"}, "rates": {"about": "By transition-state theory, at kT/h over the highest in free energy of the top and the two sides, with no tunnelling, diffusion or count of equivalent paths. Where two fragments meet, a constant is per site, and is to be multiplied by both coverages. The adsorbate's atoms vibrate harmonically on a rigid slab, with imaginary modes and those under 50 cm⁻¹ raised to that, which understates the entropy of what is loosely bound.", "°C": [200, 300, 400], "forward": {"rev-vdW-DF2_zero_point_change_to_the_top_eV": -0.13, "rev-vdW-DF2_prefactor_over_the_top_at_300_°C_per_s": "2.1e+12", "log10_rate_constant_per_s": {"rev-vdW-DF2": [6.0, 7.1, 7.9], "r²SCAN+rVV10": [6.6, 7.6, 8.4], "optB88-vdW": [4.9, 6.2, 7.2], "RPBE": [4.7, 6.1, 7.0], "range": [1.9, 1.5, 1.4], "range_without_RPBE": [1.7, 1.4, 1.2]}}, "backward": {"rev-vdW-DF2_zero_point_change_to_the_top_eV": -0.02, "rev-vdW-DF2_prefactor_over_the_top_at_300_°C_per_s": "7.5e+12", "log10_rate_constant_per_s": {"rev-vdW-DF2": [8.7, 9.5, 10.0], "r²SCAN+rVV10": [8.5, 9.3, 9.9], "optB88-vdW": [8.5, 9.3, 9.9], "RPBE": [8.6, 9.4, 10.0], "range": [0.2, 0.2, 0.1], "range_without_RPBE": [0.2, 0.2, 0.1]}}}, "in_rev-vdW-DF2": {"apart": {"CH3*": "C to 1 Si", "CH2*": "C to 1 Co and 1 Si", "H*": "H to 1 Co and 1 Si"}, "along_the_path": {"before": {"eV_against_the_top_on_the_structures_mesh": -0.47, "parting_C1–H3_Å": 1.14, "bonded": "C to 1 Co and 1 Si"}, "top": {"eV_against_the_top_on_the_structures_mesh": 0.0, "parting_C1–H3_Å": 1.74, "bonded": "C to 1 Co and 1 Si; H to 1 Co and 1 Si"}, "after": {"eV_against_the_top_on_the_structures_mesh": -0.03, "parting_C1–H3_Å": 2.1, "bonded": "C to 1 Co and 1 Si; H to 1 Co and 1 Si"}}, "at_the_top": {"bonds_to_the_slab_Å": {"C1–Si(s)": [1.83], "C1–Co(s)": [2.13], "H3–Co(s)": [1.54], "H3–Si(s)": [1.9]}, "own_bonds_Å": {"C1–H2": 1.1, "C1–H4": 1.1}, "bader_charge_e": -0.93, "bader_charges_e": {"C1": -0.87, "H2": 0.05, "H3": -0.15, "H4": 0.04}, "work_function_eV": {"clean": 5.15, "with_it": 4.87}, "d_band_centre_of_the_bonded_atoms_when_clean_eV": -1.26, "largest_move_of_a_slab_atom_Å": 0.26, "wavenumbers_cm-1": "643i 167 328 430 620 696 845 967 1345 1743 2983 3064", "structure_Å": "C1 0.00 0.00 1.40; H2 0.59 -0.72 1.98; H3 1.17 1.21 0.96; H4 -0.42 0.80 2.03; Co(s) 0.94 0.57 -0.42; Si(s) -1.08 -0.63 0.06; Si(s) 0.94 2.83 0.00"}}, "run_times": ["a search for a fragment's poses with the learned potential PET-MAD (112 atoms): 199 s on 16 vCPUs (AMD EPYC).", "a search for a step's saddles with the learned potential PET-MAD (112 atoms): 1,074 s on 16 vCPUs (AMD EPYC).", "rev-vdW-DF2 search for a saddle and its ends in our DFT code, with the learned potential PET-MAD choosing the steps (112 atoms): 463 s on 16 vCPUs (AMD EPYC).", "rev-vdW-DF2 relaxation of a slab in our DFT code (108 atoms): 32 s on 16 vCPUs (AMD EPYC).", "rev-vdW-DF2 single point on a slab in our DFT code, with a search for lower electronic states, 3 runs (108 to 112 atoms): 21 to 335 s each on 16 vCPUs (AMD EPYC).", "r²SCAN+rVV10 single point on a slab in our DFT code, with a search for lower electronic states, 2 runs (108 to 112 atoms): 135 to 261 s each on 16 vCPUs (AMD EPYC).", "optB88-vdW single point on a slab in our DFT code, with a search for lower electronic states, 2 runs (108 to 112 atoms): 38 to 80 s each on 16 vCPUs (AMD EPYC).", "RPBE single point on a slab in our DFT code, with a search for lower electronic states, 2 runs (108 to 112 atoms): 31 to 50 s each on 16 vCPUs (AMD EPYC).", "searches for saddles and their ends with a learned potential, and not DFT (112 atoms): 8 s on one shared H100.", "rev-vdW-DF2 force constants of an adsorbate by finite differences in our DFT code (112 atoms): 454 s on 16 vCPUs (AMD EPYC)."]}